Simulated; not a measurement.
{"formula": "PdAg2S", "space_group": "Cmcm", "property": "electric field gradients and quadrupole couplings", "method": {"name": "r²SCAN", "program": "dft", "known_error": "In our tests on 74 crystals, 83 quadrupole couplings of various elements lay typically 10% from the measured ones, and within 25% four times in five, though small ones can be far off."}, "notes": ["The gradients are for atoms at rest. Vzz is the tensor's principal value of largest size. A coupling is the size of eQVzz/h, for the isotope's tabulated quadrupole moment Q (Stone, IAEA, INDC(NDS)-0833, 2021).", "The remaining notes are on the crystal's structure and ground state.", "r²SCAN puts Cu's and Ag's filled d levels too high, so such a compound's gap is typically 0.6 to 1.1 eV too narrow, and can close."], "caution": "Some of these results are doubtful; see the notes after them.", "structure": {"cell": {"a": 8.034, "b": 5.817, "c": 5.949}, "sites": [["Pd", "4a", 0, 0, 0], ["Ag", "8g", 0.1917, 0.3285, 0.25], ["S", "4c", 0, 0.6951, 0.25]], "relaxed_in": "r²SCAN", "starting_structure": "a calculated one from the Open Quantum Materials Database"}, "values": {"sites": {"Pd": {"Vzz_1e21_V_per_m2": null}, "Ag": {"Vzz_1e21_V_per_m2": 6.54, "asymmetry": 0.41}, "S": {"Vzz_1e21_V_per_m2": 2.96, "asymmetry": 0.83, "Vzz_axis": "along a", "isotope": "33S", "quadrupole_coupling_size_MHz": 4.97, "highest_NQR_line_MHz": 2.75}}}, "ground_state": {"method": "r²SCAN", "program": "dft", "energy_above_hull_meV_per_atom": 38, "magnetic_order": "none"}, "notes_on_the_results": {"notes": ["In 10²¹ V/m², Vzz comes out as +4.3 (asymmetry 0.97) at Pd. That isn't given as a value, since it's what is left of large parts that cancel, on which our codes have disagreed.", "By Löwdin's projections, S's p orbital along the axis of Vzz holds 1.59 electrons, and the two across it 1.58 each on average. These counts move charge from anions to cations, so they compare only between sites with like neighbours, and to about 0.03 electron. In our tests an imbalance of under 0.2 electron followed the gradient poorly.", "At Ag, a coarser mesh of k-points may change the gradient by up to a quarter, or by 0.04 × 10²¹ V/m² where it is small.", "Where the asymmetry is near 1, Vzz's sign and axis say little."]}, "run_times": {"this_property": ["r²SCAN single point with electric field gradients, 2 runs (8 atoms): 9 s (1,344 k-points) and 16 s (2,744 k-points) on 16 vCPUs (AMD EPYC).", "r²SCAN single point (8 atoms, 600 k-points): 25 s on 4 vCPUs (AMD EPYC).", "Together these used 8.3 vCPU-minutes."]}}